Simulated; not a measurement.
{"formula": "Sr4CaAu2O8", "space_group": "I4/mmm", "property": "refractive index and optical absorption", "method": {"name": "r²SCAN by independent particles, moved to HSE06's gap, without excitons, local fields, phonons or spin–orbit coupling", "program": "dft", "known_error": "In our tests on 54 crystals with direct gaps over 1.2 eV, it missed the refractive index measured below the gap by 3% on average, while Abbe numbers were about a quarter too high, and absorption near the edge was often only half the measured."}, "notes": ["If p, d or f levels of Au form a band edge, spin–orbit coupling mixes them, which can brighten a weak or forbidden transition, though not one that parity forbids, and can shrink the spread between polarisations.", "If this gap lies between the filled and the empty d levels of Au, excitations within that shell can absorb light far below it.", "The onsets share the error of HSE06's gap. In our one test on a compound with trivalent Cu, Ag or Au, the mixed-valent AgO, HSE06's gap was a few tenths of an eV narrower than the measured one, though it often overstates other metals' gaps between d levels.", "Coordinates of k are in the reciprocal axes of the conventional cell.", "The remaining notes are on the crystal's structure and ground state.", "In our tests on compounds of Rh, Ir, Pd, Pt or Au with oxygen or a halogen, the gap in r²SCAN was typically 30 to 50% narrower than HSE06's, which may itself be too wide."], "values": {"refractive_index_at_long_wavelengths": 2.09, "electronic_permittivity": 4.37, "refractive_index_at_589_nm": 2.16, "refractive_index_at_589_nm_by_polarisation": {"across c": 2.24, "along c": 1.98}, "birefringence_at_long_wavelengths": 0.225, "birefringence_at_589_nm": 0.264, "abbe_number": 23, "onset_of_direct_absorption_at_1_per_μm_eV": 3.71, "onset_above_band_gap_eV": 0.88, "onset_of_direct_absorption_at_10_per_μm_eV": 4.68, "direct_absorption_at_589_nm_per_μm": 0, "efficiency_of_an_ideal_solar_cell_0.5_μm_thick_by_direct_absorption_percent": 0.8}, "structure": {"cell": {"a": 8.222, "c": 6.491}, "sites": [["Sr", "8h", 0.2765, 0.2765, 0], ["Ca", "2a", 0, 0, 0], ["Au", "4d", 0, 0.5, 0.25], ["O", "16n", 0, 0.2533, 0.2351]], "relaxed_in": "r²SCAN", "starting_structure": "a calculated one, made by putting other elements into a structure from the Materials Project or the Crystallography Open Database and relaxing it with the learned potential PET-OMat"}, "ground_state": {"method": "r²SCAN", "program": "dft", "energy_above_hull_meV_per_atom": 42, "magnetic_order": "none"}, "notes_on_the_results": {"notes": ["Every transition is moved up by 1.24 eV, which makes the least direct gap 2.83 eV, as in HSE06. That is also its band gap.", "The transition across r²SCAN's least direct gap, at the zone-boundary point k = (1, 0, 0), is forbidden or nearly so: its Kane energy 2|p|²/m is under 0.01 eV. The first transition at that point whose mean Kane energy is 1 eV or more lies 2.05 eV higher.", "Direct absorption that is under 1 per μm, but can still matter in a thick piece, begins at the least direct gap of 2.83 eV.", "Some polarisation reaches 1 per μm at 3.67 eV, and at 4.73 eV all of them do, a spread of 1.06 eV. By axis, it is first reached at 3.67 eV across c and 4.73 eV along c.", "Up to 10 eV, the mean ε₂, smoothed, has peaks of 6.7 at 5.8 eV, 4.9 at 6.9 eV and 3.5 at 8.9 eV.", "Sunlight (AM1.5G) offers 2.9 mA/cm² above the band gap of 2.83 eV, of which a film 500 nm thick on a mirror, with no reflection at its front, absorbs 0.4. With only the radiative loss of a perfect absorber with that gap, a film's efficiency would be 0.8%.", "In hindsight, the test on AgO probably shows no error of HSE06's."]}, "run_times": {"this_property": ["HSE06 single point with band energies (15 atoms, 45 k-points, bands at 4 k-points): 24 s on 16 vCPUs (AMD EPYC).", "r²SCAN single point with independent-particle optics, 2 runs (15 atoms, 96 k-points): 14 s (1 k-point for the optics, 48 empty bands) and 4.0 min (72 empty bands) on 4 vCPUs (AMD EPYC).", "Together these used 23 vCPU-minutes."]}}